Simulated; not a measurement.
{"material": "monolayer WSSe (S side down) on As(01-12)", "family": "contacts to monolayer semiconductors", "design": {"channel": "S-down-WSSe", "contact": "As", "face": "(01-12)"}, "system": "monolayer WSSe (S side down) on As(01-12)", "channel": "WSSe (S side down)", "contact": "As", "contact_structure": "arsenic type", "contact_face": "(01-12)", "method": "One unstrained sheet on a slab of the contact, relaxed in r²SCAN+rVV10 by our DFT code, with 0.1 eV of Gaussian smearing, from a structure that the learned potential PET-MAD had chosen and relaxed. The free sheet's HSE06 band edges, with spin–orbit shifts from r²SCAN in VASP, are placed by the electrostatic potential at the sheet's innermost atoms. The values are the cells' weighted mean.", "check_against_measurements": {"summary": "Against published spectra of 18 monolayers on clean conductors (such as those of Bruix et al.), hole barriers were 0.20 eV off (root mean square, and 0.64 at worst), and the change from one channel to another 0.13 eV off, while three monolayer transistors' electron barriers (Xing et al. and Liu et al.) were 0.16 to 0.63 eV under the calculated ones. The change from one contact to another is much less sure: in those spectra it was 0.23 eV off, no better than predicting no change (0.20), and in devices, mostly of thicker flakes that were calculated as one sheet, it was 0.34 eV off against 0.42, a gain that rests on one laboratory's series, with only 5 of 14 large calculated changes measured at half their size or more. One more measured contact gave no result, as its relaxation didn't settle. A later comparison, with one spectrum each of MoSSe, WSSe, PtTe₂, phosphorene, arsenene and PbI₂ (such as that of Sakano et al.), was worse: their hole barriers were 0.38 eV off (0.73 for phosphorene), and a change of channel 0.41 eV, against 0.73 for predicting none. Beyond those, only the dichalcogenides of Mo and W, PtSe₂, InSe and GaSe were compared. The other properties, the metallic compounds and most of the other contacts weren't.", "properties": {"electron barrier": {"bar": "missed, with an error of 0.23 eV in a change of contact in spectra, against 0.20 for predicting no change, though it met the bar in devices and, over all the spectra, for a change of channel", "least_change_taken_as_resolved": "0.45 eV"}, "hole barrier": {"bar": "missed, with an error of 0.23 eV in a change of contact in spectra, against 0.20 for predicting no change, though it met the bar in devices and, over all the spectra, for a change of channel", "least_change_taken_as_resolved": "0.45 eV"}}, "failed": {"a barrier's change between two contacts, against spectra": "an error in a change of 0.23 eV, against a bar of 0.40 and 0.20 for predicting no change, though it beat that against devices"}}, "limits": "This is an ideal, clean and static contact to an undoped sheet, unlike a metal that is evaporated straight onto one. The free sheet's edges are moved rigidly, which leaves out the contact's screening of the gap and the mixing of their states. Barriers read from transistors can be far lower. Only pure Fe, Co and Ni have spin, and no charge density wave is looked for, though a contact's free top layer can relax into one. The sheet can shift one thin slab's work function by up to about 0.3 eV.", "notes": ["its edges are moved with the potential at its middle, so once carriers enter a band that lies on one side, the barriers can be off by about 0.3 eV"], "definitions": "The electron barrier is the sheet's conduction edge less the Fermi level, and the hole barrier the Fermi level less its valence edge. The spacing is between the two facing planes of atoms. The work of separation parts the two without letting either relax.", "free_sheet": {"structure": "Janus 2H", "lattice_A": [3.233, 3.233], "ionisation_energy_eV": 5.964, "electron_affinity_eV": 4.034}, "values": {"electron_barrier_eV": 0.464, "hole_barrier_eV": 1.466, "work_function_of_slab_underside_eV": 4.437, "vacuum_level_change_on_adding_sheet_eV": -0.642, "rigid_work_of_separation_J_per_m2": 0.371, "spacing_between_outer_planes_A": 3.213}, "cells": [{"contact_thickness": "8 planes", "contact_strains": [0.0193, -0.0147], "area_A2": 63.36, "weight": 0.5, "values": {"electron_barrier_eV": 0.312, "hole_barrier_eV": 1.618, "work_function_of_slab_underside_eV": 4.169, "vacuum_level_change_on_adding_sheet_eV": -0.528, "rigid_work_of_separation_J_per_m2": 0.366, "spacing_between_outer_planes_A": 3.202}, "largest_force_eV_per_A": 0.022, "structure_from_learned_potential": {"cell_A": [[-1.616, 8.4, 0.0], [-6.466, -5.6, 0.0], [0.0, 0.0, 28.715]], "symbols": ["W", "S", "Se", "W", "S", "Se", "W", "S", "Se", "W", "S", "Se", "W", "S", "Se", "W", "S", "Se", "W", "S", "Se", "As", "As", "As", "As", "As", "As", "As", "As", "As", "As", "As", "As", "As", "As", "As", "As", "As", "As", "As", "As", "As", "As", "As", "As", "As", "As", "As", "As", "As", "As", "As", "As"], "positions_A": [[-10.568, -2.869, 20.017], [-10.563, -1.004, 18.488], [-10.563, -1.0, 21.71], [-12.183, -0.068, 20.017], [-12.182, 1.798, 18.485], [-12.181, 1.8, 21.712], [-8.947, -0.067, 20.013], [-8.948, 1.799, 18.482], [-8.95, 1.798, 21.711], [-10.566, 2.731, 20.014], [-10.565, 4.599, 18.489], [-10.565, 4.598, 21.71], [-5.717, -0.067, 20.018], [-5.718, 1.797, 18.488], [-5.717, 1.799, 21.715], [-7.334, 2.732, 20.018], [-7.33, 4.596, 18.491], [-7.333, 4.599, 21.715], [-8.948, 5.533, 20.016], [-8.943, 7.397, 18.486], [-8.95, 7.4, 21.713], [0.292, 0.252, 15.246], [-2.927, -2.534, 15.243], [-2.126, 3.055, 15.246], [-5.357, 0.262, 15.243], [-2.171, 0.572, 15.233], [-5.388, -2.216, 15.234], [-4.587, 3.383, 15.236], [-1.357, 6.173, 15.234], [-1.702, 5.876, 12.8], [-4.935, 3.076, 12.8], [-2.51, 0.276, 12.8], [-5.743, -2.524, 12.8], [-2.57, -2.226, 12.803], [-5.803, -5.026, 12.803], [-4.995, 0.574, 12.803], [-1.762, 3.374, 12.803], [-1.787, 3.352, 9.499], [-5.02, 0.552, 9.499], [-2.595, -2.247, 9.499], [-5.828, -5.047, 9.499], [-4.272, 3.65, 9.461], [-7.505, 0.85, 9.461], [-5.08, -1.95, 9.461], [-1.847, 0.85, 9.461], [-1.872, 0.829, 7.05], [-5.105, -1.971, 7.05], [-4.297, 3.628, 7.05], [-7.53, 0.829, 7.05], [-4.357, 1.126, 7.0], [-1.124, 3.926, 7.0], [-5.165, -4.473, 7.0], [-1.932, -1.673, 7.0]]}, "structure_after_dft": {"cell_A": [[-1.616, 8.4, 0.0], [-6.466, -5.6, 0.0], [0.0, 0.0, 28.715]], "symbols": ["W", "S", "Se", "W", "S", "Se", "W", "S", "Se", "W", "S", "Se", "W", "S", "Se", "W", "S", "Se", "W", "S", "Se", "As", "As", "As", "As", "As", "As", "As", "As", "As", "As", "As", "As", "As", "As", "As", "As", "As", "As", "As", "As", "As", "As", "As", "As", "As", "As", "As", "As", "As", "As", "As", "As"], "positions_A": [[-10.566, -2.895, 19.99], [-10.56, -1.032, 18.461], [-10.562, -1.026, 21.684], [-12.179, -0.093, 19.985], [-12.178, 1.774, 18.453], [-12.182, 1.773, 21.684], [-8.944, -0.094, 19.984], [-8.95, 1.773, 18.453], [-8.946, 1.771, 21.683], [-10.564, 2.704, 19.988], [-10.566, 4.57, 18.463], [-10.562, 4.573, 21.685], [-5.714, -0.092, 19.983], [-5.717, 1.777, 18.453], [-5.717, 1.773, 21.685], [-7.332, 2.707, 19.984], [-7.329, 4.574, 18.453], [-7.33, 4.573, 21.683], [-8.945, 5.507, 19.984], [-8.943, 7.372, 18.449], [-8.945, 7.372, 21.682], [0.297, 0.255, 15.253], [-2.935, -2.537, 15.253], [-2.128, 3.06, 15.252], [-5.36, 0.258, 15.254], [-2.157, 0.582, 15.144], [-5.388, -2.213, 15.146], [-4.582, 3.386, 15.145], [-1.346, 6.183, 15.145], [-1.702, 5.876, 12.713], [-4.935, 3.076, 12.713], [-2.51, 0.276, 12.713], [-5.743, -2.524, 12.713], [-2.57, -2.226, 12.796], [-5.803, -5.026, 12.796], [-4.995, 0.574, 12.796], [-1.762, 3.374, 12.796], [-1.787, 3.352, 9.659], [-5.02, 0.552, 9.659], [-2.595, -2.247, 9.659], [-5.828, -5.047, 9.659], [-4.272, 3.65, 9.512], [-7.505, 0.85, 9.512], [-5.08, -1.95, 9.512], [-1.847, 0.85, 9.512], [-1.872, 0.829, 7.082], [-5.105, -1.971, 7.082], [-4.297, 3.628, 7.082], [-7.53, 0.829, 7.082], [-4.357, 1.126, 7.143], [-1.124, 3.926, 7.143], [-5.165, -4.473, 7.143], [-1.932, -1.673, 7.143]]}}, {"contact_thickness": "10 planes", "contact_strains": [0.0193, -0.0147], "area_A2": 63.36, "weight": 0.5, "values": {"electron_barrier_eV": 0.615, "hole_barrier_eV": 1.315, "work_function_of_slab_underside_eV": 4.704, "vacuum_level_change_on_adding_sheet_eV": -0.756, "rigid_work_of_separation_J_per_m2": 0.375, "spacing_between_outer_planes_A": 3.224}, "largest_force_eV_per_A": 0.02, "structure_from_learned_potential": {"cell_A": [[-1.616, 8.4, 0.0], [-6.466, -5.6, 0.0], [0.0, 0.0, 31.595]], "symbols": ["W", "S", "Se", "W", "S", "Se", "W", "S", "Se", "W", "S", "Se", "W", "S", "Se", "W", "S", "Se", "W", "S", "Se", "As", "As", "As", "As", "As", "As", "As", "As", "As", "As", "As", "As", "As", "As", "As", "As", "As", "As", "As", "As", "As", "As", "As", "As", "As", "As", "As", "As", "As", "As", "As", "As", "As", "As", "As", "As", "As", "As", "As", "As"], "positions_A": [[-10.588, -2.969, 22.897], [-10.583, -1.104, 21.369], [-10.584, -1.101, 24.591], [-12.202, -0.167, 22.896], [-12.202, 1.699, 21.365], [-12.202, 1.699, 24.593], [-8.967, -0.168, 22.893], [-8.968, 1.698, 21.364], [-8.969, 1.698, 24.592], [-10.587, 2.63, 22.895], [-10.585, 4.496, 21.37], [-10.584, 4.498, 24.59], [-5.737, -0.166, 22.896], [-5.738, 1.699, 21.368], [-5.737, 1.7, 24.595], [-7.354, 2.633, 22.896], [-7.349, 4.498, 21.368], [-7.353, 4.5, 24.593], [-8.968, 5.433, 22.894], [-8.964, 7.298, 21.363], [-8.969, 7.299, 24.592], [0.26, 0.226, 18.126], [-2.961, -2.557, 18.124], [-2.158, 3.034, 18.124], [-5.392, 0.233, 18.126], [-2.182, 0.566, 18.053], [-5.402, -2.227, 18.058], [-4.598, 3.375, 18.057], [-1.37, 6.163, 18.056], [-1.702, 5.876, 15.578], [-4.935, 3.076, 15.578], [-2.51, 0.276, 15.578], [-5.743, -2.524, 15.578], [-2.57, -2.226, 15.58], [-5.803, -5.026, 15.58], [-4.995, 0.574, 15.58], [-1.762, 3.374, 15.58], [-1.787, 3.352, 12.634], [-5.02, 0.552, 12.634], [-2.595, -2.247, 12.634], [-5.828, -5.047, 12.634], [-4.272, 3.65, 12.48], [-7.505, 0.85, 12.48], [-5.08, -1.95, 12.48], [-1.847, 0.85, 12.48], [-1.872, 0.829, 9.825], [-5.105, -1.971, 9.825], [-4.297, 3.628, 9.825], [-7.53, 0.829, 9.825], [-4.357, 1.126, 9.763], [-1.124, 3.926, 9.763], [-5.165, -4.473, 9.763], [-1.932, -1.673, 9.763], [-3.574, 6.705, 7.216], [-6.807, 3.905, 7.216], [-4.382, 1.105, 7.216], [-1.149, 3.905, 7.216], [-4.442, -1.397, 7.0], [-1.209, 1.403, 7.0], [-6.867, 1.403, 7.0], [-3.634, 4.203, 7.0]]}, "structure_after_dft": {"cell_A": [[-1.616, 8.4, 0.0], [-6.466, -5.6, 0.0], [0.0, 0.0, 31.595]], "symbols": ["W", "S", "Se", "W", "S", "Se", "W", "S", "Se", "W", "S", "Se", "W", "S", "Se", "W", "S", "Se", "W", "S", "Se", "As", "As", "As", "As", "As", "As", "As", "As", "As", "As", "As", "As", "As", "As", "As", "As", "As", "As", "As", "As", "As", "As", "As", "As", "As", "As", "As", "As", "As", "As", "As", "As", "As", "As", "As", "As", "As", "As", "As", "As"], "positions_A": [[-10.586, -2.948, 22.826], [-10.58, -1.083, 21.298], [-10.582, -1.08, 24.522], [-12.199, -0.147, 22.822], [-12.197, 1.72, 21.29], [-12.201, 1.719, 24.522], [-8.964, -0.148, 22.82], [-8.969, 1.72, 21.29], [-8.966, 1.717, 24.521], [-10.584, 2.651, 22.825], [-10.586, 4.519, 21.3], [-10.582, 4.519, 24.522], [-5.733, -0.147, 22.821], [-5.736, 1.721, 21.289], [-5.736, 1.718, 24.522], [-7.351, 2.652, 22.822], [-7.348, 4.518, 21.289], [-7.35, 4.518, 24.52], [-8.965, 5.452, 22.82], [-8.963, 7.318, 21.285], [-8.965, 7.318, 24.519], [0.271, 0.231, 18.067], [-2.963, -2.563, 18.068], [-2.155, 3.034, 18.065], [-5.386, 0.234, 18.069], [-2.171, 0.565, 17.99], [-5.404, -2.228, 17.994], [-4.598, 3.369, 17.991], [-1.36, 6.168, 17.994], [-1.702, 5.876, 15.53], [-4.935, 3.076, 15.53], [-2.51, 0.276, 15.53], [-5.743, -2.524, 15.53], [-2.57, -2.226, 15.529], [-5.803, -5.026, 15.529], [-4.995, 0.574, 15.529], [-1.762, 3.374, 15.529], [-1.787, 3.352, 12.734], [-5.02, 0.552, 12.734], [-2.595, -2.247, 12.734], [-5.828, -5.047, 12.734], [-4.272, 3.65, 12.531], [-7.505, 0.85, 12.531], [-5.08, -1.95, 12.531], [-1.847, 0.85, 12.531], [-1.872, 0.829, 9.873], [-5.105, -1.971, 9.873], [-4.297, 3.628, 9.873], [-7.53, 0.829, 9.873], [-4.357, 1.126, 9.834], [-1.124, 3.926, 9.834], [-5.165, -4.473, 9.834], [-1.932, -1.673, 9.834], [-3.574, 6.705, 7.358], [-6.807, 3.905, 7.358], [-4.382, 1.105, 7.358], [-1.149, 3.905, 7.358], [-4.442, -1.397, 7.189], [-1.209, 1.403, 7.189], [-6.867, 1.403, 7.189], [-3.634, 4.203, 7.189]]}}], "notes_on_the_results": {"notes": ["the sheet is polar, so its ionisation energy and affinity are those of the side that faces the contact; on the free sheet's far side the vacuum level differs from that side's by −0.71 eV, in r²SCAN"]}, "run_times": ["starting structure from the learned potential PET-MAD, 2 runs (53 to 61 atoms): 30 to 35 s each on 16 vCPUs (AMD EPYC).", "r²SCAN+rVV10 relaxation in our DFT code, 2 runs (53 to 61 atoms): 903 to 1,018 s each on 16 vCPUs (AMD EPYC).", "r²SCAN+rVV10 single point in our DFT code, 2 runs (53 to 61 atoms): 107 to 162 s each on 16 vCPUs (AMD EPYC).", "r²SCAN+rVV10 single points on the whole and its two parts in our DFT code, 2 runs (53 to 61 atoms): 160 to 181 s each on 16 vCPUs (AMD EPYC)."]}